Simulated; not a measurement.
{"formula": "Ba4AsP", "space_group": "P4/mmm", "property": "magnetic moments under pressure", "method": {"name": "r²SCAN+rVV10, from cells of slightly less and more volume with the shape and atoms relaxed, at 0 K", "program": "dft", "known_error": "In our tests of r²SCAN on three strongly magnetic metals, the net moment's fall with pressure was within 12% of the measured one in two of them, but three times too small in YFe₂, and in 29 crystals whose d ln m/d ln V was 1 or more, another meta-GGA found no magnetic order in half, and typically differed by a factor of two in the rest."}, "caution": "The crystal's structure or ground state is in some doubt; see the notes after the results.", "structure": {"cell": {"a": 5.459, "c": 7.719}, "sites": [["Ba", "4i", 0, 0.5, 0.2557], ["As", "1a", 0, 0, 0], ["P", "1d", 0.5, 0.5, 0.5]], "relaxed_in": "r²SCAN+rVV10", "starting_structure": "a calculated one from the Alexandria database"}, "values": {"hydrostatic_bulk_modulus_GPa": 30.5}, "ground_state": {"method": "r²SCAN+rVV10", "program": "dft", "energy_above_hull_meV_per_atom": 21, "magnetic_order": "ferromagnetic", "kind_of_order_is_decided_in_this_method": false}, "notes_on_the_results": {"notes": ["With 2% less and more volume (steps of 0.02 in ln V), and the shape and atoms relaxed, in the same magnetic order, the pressure changes by +0.63 and −0.59 GPa, which is a bulk modulus of 30.5 GPa. Each 1% of volume changes a by 0.33% and c by 0.34%.", "The integral of the spin density's size, which is 0.21 μB per atom, changes by −3.07% when squeezed and by +2.81% when stretched, so d ln m/d ln V is 1.47. The net moment changes by −0.040 and +0.036 μB per formula unit.", "The remaining notes are on the crystal's structure and ground state.", "The magnetic order is undecided, since the lowest states are too close to rank with confidence. DFT often gives a metal weak moments that the real one lacks, so this one's may not be real."]}, "run_times": {"this_property": ["r²SCAN+rVV10 relaxation in a fixed cell, 5 runs (6 atoms, 392 k-points, spin-polarised): from 12 s (1 step) to 18 s (2 steps) on 16 vCPUs (Intel Xeon), summing to 79 s."]}}